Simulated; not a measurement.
{"formula": "Ni2HfAl", "space_group": "Fm-3m", "property": "relaxed structure and ground state", "method": {"name": "LDA", "program": "dft", "in_general": "The crystal is relaxed with density functional theory in a plane-wave PAW code, using LDA, the local density approximation, with spin. DFT starts from a learned potential's guess (PET-MAD or PET-OMat) where that lies near the starting structure, and from the starting structure too where the guess goes far. A few collinear magnetic orders are tried wherever a moment survives, and the relaxation keeps the starting symmetry unless such an order lowers it. All this is at 0 K, for perfectly ordered crystals, without zero-point energy, spin–orbit coupling, a Hubbard U or long-range dispersion forces.", "caveats": ["Its PAW files were made for PBE, and in tests two programs' LDA formation energies typically differed by 0.01 eV per atom, and by 0.02 in oxides."]}, "structure": {"cell": {"a": 5.962}, "sites": [["Ni", "8c", 0.25, 0.25, 0.25], ["Hf", "4a", 0, 0, 0], ["Al", "4b", 0.5, 0.5, 0.5]], "relaxed_in": "LDA", "starting_structure": "a calculated one from the Materials Project", "before_relaxation": {"space_group": "Fm-3m", "cell": {"a": 6.03}, "sites": [["Ni", "8c", 0.25, 0.25, 0.25], ["Hf", "4a", 0, 0, 0], ["Al", "4b", 0.5, 0.5, 0.5]]}}, "values": {"volume_Å3_per_atom": 13.24, "density_g_per_cm3": 10.12, "formation_energy_eV_per_atom": -0.662, "band_gap_eV": 0.0, "magnetic_order": "none"}, "notes_on_the_results": {"notes": ["Relaxed Ni₂HfAl: space group Fm-3m, 4 atoms in the primitive cell, 13.24 Å³ per atom, 10.12 g/cm³", "Neighbours: Ni has 4 Hf at 2.58 Å, 4 Al at 2.58 Å and 6 Ni at 2.98 Å. Hf has 8 Ni at 2.58 Å and 6 Al at 2.98 Å. Al has 8 Ni at 2.58 Å and 6 Hf at 2.98 Å.", "Formation energy: −0.662 eV per atom, from ferromagnetic fcc Ni (space group Fm-3m), hcp Hf (space group P6_3/mmc) and fcc Al (space group Fm-3m).", "Magnetism: no moments. No lower state came from starting with parallel or opposed spins.", "Band gap (LDA): none, so it is a metal. The density of states at the Fermi level, averaged over about 0.1 eV, is 0.69 per eV per atom."]}, "run_times": {"this_calculation": ["LDA single point, 16 runs: from 2 s (4 atoms, 6×6×6 k-mesh, spin-polarised) to 8 s (8 atoms, 432 k-points, spin-polarised, light settings) on 4 vCPUs (AMD EPYC), summing to 69 s.", "LDA relaxation, 2 runs (4 atoms): 3 s (9×9×9 k-mesh, 5 steps) and 7 s (16×16×16 k-mesh, 4 steps) on 4 vCPUs (AMD EPYC).", "LDA single point with band energies (4 atoms, 1,024 k-points, bands at 145 k-points): 4 s on 4 vCPUs (AMD EPYC).", "Together these used 5.5 vCPU-minutes."]}}